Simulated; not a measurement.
{"formula": "Ba3PdAg2", "space_group": "Pnma", "property": "relaxed structure and formation energy", "method": {"name": "r²SCAN", "program": "dft", "known_error": "On alloys and other crystals with few anions or none in our tests, it missed measured formation enthalpies by 0.05 eV per atom and volumes by 1.5% on average. Its competing phases and elements may have used any of our builds. Put on one zero, their energies agreed within 0.13 meV per atom in nine of ten, but about one magnetic run in fifty ended in another state."}, "notes": ["A learned potential took the relaxation's first steps, and DFT finished it. No distortion of lower symmetry was looked for, except any that an order of spins or orbitals brings, so the crystal may be unstable against one.", "The hull is built from a list of measured and predicted phases of these elements, in the same method. Most of those were relaxed by a learned potential and then loosely by DFT, which in a few left the potential's cell as it was.", "In our tests the cohesive energies of 22 transition metals missed by 0.4 eV per atom on average, and a compound carries its elements' errors in proportion.", "The states at the Fermi level are averaged over about 0.1 eV.", "A label such as Ba1 counts that element's sites, in the structure's order.", "The formation energy is relative to bcc Ba, fcc Pd (ferromagnetic in r²SCAN, unlike the real metal; the moments lower that metal by about 10 meV per Pd atom) and fcc Ag.", "Our list of phases has no other structure of this formula, so none was compared."], "structure": {"cell": {"a": 13.502, "b": 4.72, "c": 13.296}, "sites": [["Ba", "4c", 0.0534, 0.25, 0.1305], ["Ba", "4c", 0.2264, 0.25, 0.8024], ["Ba", "4c", 0.3851, 0.25, 0.0543], ["Pd", "4c", 0.1242, 0.25, 0.3736], ["Ag", "4c", 0.3, 0.25, 0.4945], ["Ag", "4c", 0.4788, 0.25, 0.8144]], "relaxed_in": "r²SCAN", "before_relaxation": {"source": "a calculated one from the Alexandria database", "space_group": "Pnma", "cell": {"a": 13.595, "b": 4.785, "c": 13.339}, "sites": [["Ba", "4c", 0.0521, 0.25, 0.1306], ["Ba", "4c", 0.2265, 0.25, 0.8012], ["Ba", "4c", 0.3848, 0.25, 0.0544], ["Pd", "4c", 0.1243, 0.25, 0.3735], ["Ag", "4c", 0.3015, 0.25, 0.4958], ["Ag", "4c", 0.4797, 0.25, 0.8139]]}}, "values": {"formation_energy_eV_per_atom": -0.363, "energy_above_hull_meV_per_atom": 11, "cohesive_energy_eV_per_atom": 3.02, "band_gap_eV": 0.0, "states_at_fermi_level_per_eV_per_atom": 0.45, "unenhanced_sommerfeld_coefficient_mJ_per_K2_per_mol_of_atoms": 1.05, "density_g_per_cm3": 5.75, "volume_Å3_per_atom": 35.31, "magnetic_order": "none", "dimensions_of_bonding": 3, "is_polar": false, "nearest_neighbours_Å": {"Pd–Ag": 2.85, "Ba–Pd": 3.25}, "neighbours": {"Ba1": "1 Pd at 3.37 Å and 5 Ag (2 at 3.43, 2 at 3.57 and 1 at 3.80 Å)", "Ba2": "2 Pd at 3.25 Å, 5 Ag (4 at 3.41 to 3.69 and 1 at 4.21 Å) and 7 Ba at 3.98 to 4.54 Å", "Ba3": "3 Pd at 3.37 Å, 5 Ag (1 at 3.43, 2 at 3.46 and 2 at 3.53 Å) and 5 Ba (1 at 3.98, 2 at 4.16 and 2 at 4.33 Å)", "Pd": "3 Ag (2 at 2.85 and 1 at 2.87 Å) and 6 Ba (2 at 3.25 and 4 at 3.37 Å)", "Ag1": "1 Pd at 2.87 Å and 8 Ba at 3.49 to 4.21 Å", "Ag2": "2 Pd at 2.85 Å (112° apart) and 7 Ba at 3.41 to 3.69 Å"}, "lowest_mixture_of_other_formulas": [{"formula": "BaAg", "space_group": "Pnma", "share_of_atoms": 0.667, "formation_energy_eV_per_atom": -0.267, "structure_is_from": "the Materials Project"}, {"formula": "BaPd", "space_group": "P6_3/mmc", "share_of_atoms": 0.333, "formation_energy_eV_per_atom": -0.589, "structure_is_from": "the Materials Project"}], "energy_above_that_mixture_meV_per_atom": 11}, "notes_on_the_results": {"notes": ["The relaxed crystal is itself among the listed phases, one from Alexandria.", "No lower state came from starting with parallel spins."]}, "run_times": {"relaxation_and_ground_state": ["The learned potential PET-MAD, first guess at the structure, which DFT may not use (24 atoms): 13 s on 4 vCPUs (AMD EPYC).", "r²SCAN single point, 2 runs (24 atoms): 60 s (40 k-points, light settings) and 91 s (12 k-points, spin-polarised) on 4 vCPUs (Intel Xeon).", "r²SCAN single point, 2 runs (24 atoms, 40 k-points, spin-polarised, light settings): 17 to 33 s each on 16 vCPUs.", "r²SCAN relaxation, 3 runs (24 atoms): from 44 s (108 k-points, 2 steps) to 54 s (48 k-points, 5 steps) on 16 vCPUs (Intel Xeon), summing to 2.5 min.", "r²SCAN single point with band energies (24 atoms, 81 k-points, bands at 87 k-points): 76 s on 16 vCPUs (Intel Xeon).", "Together these used 85 vCPU-minutes."]}}